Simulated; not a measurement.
{"formula": "Fe2VBr8", "space_group": "C2/m", "property": "altermagnetism and spin splitting", "method": {"name": "r²SCAN+U+rVV10 (U = 2.5 eV on Fe and 1 eV on V)", "program": "dft", "known_error": "Its classing of a given order agreed with a second analysis for all 137 antiferromagnets in our tests, so it is as sure as the calculated order and structure."}, "notes": ["The remaining notes are on the crystal's structure and ground state.", "In our tests on five chlorides and bromides, the gap in r²SCAN with a U was up to 1.5 eV too narrow.", "r²SCAN+U+rVV10 can choose the wrong magnetic order, or give one to a crystal that really has none."], "caution": "The crystal's structure or ground state is in some doubt; see the notes after the results.", "structure": {"cell": {"a": 13.254, "b": 7.861, "c": 6.216, "beta": 91.97}, "sites": [["Fe", "4i", 0.1686, 0, 0.6236], ["V", "2a", 0, 0, 0], ["Br", "4i", 0.1678, 0, 0.2396], ["Br", "4i", 0.3363, 0, 0.7306], ["Br", "8j", 0.0794, 0.2367, 0.7635]], "relaxed_in": "r²SCAN+U+rVV10 (U = 2.5 eV on Fe and 1 eV on V)", "starting_structure": "a calculated one from the Alexandria database"}, "values": {"is_altermagnet": false, "largest_spin_moment_within_a_sphere_μB": 3.81}, "ground_state": {"method": "r²SCAN+U+rVV10", "program": "dft", "energy_above_hull_meV_per_atom": 73, "magnetic_order": "antiferromagnetic"}, "notes_on_the_results": {"notes": ["In the calculated order, spins are opposed in all of the Fe–V pairs at 3.29 Å and in all at 4.41 Å. The real crystal's pattern can be another.", "It isn't an altermagnet, since a translation takes one spin's atoms to the other's, which makes the two spins' bands the same at every k-point. None of the orders that were searched is one.", "The remaining notes are on the crystal's structure and ground state.", "The crystal's relaxation moved far from the starting structure."]}}